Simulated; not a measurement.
{"formula": "LuPt2B", "space_group": "P6_222", "property": "Seebeck coefficient against doping and temperature", "of": {"carriers": "holes"}, "method": {"name": "Boltzmann equation at a constant relaxation time, on r²SCAN's bands with spin–orbit coupling", "program": "The DFT code and BoltzTraP2 26.3.1", "known_error": "In our tests on six undoped semimetals at 300 K, it had the wrong sign in four, and missed the measured coefficients by 9 to 177 μV/K. In later tests with the DFT code on ScAs and WSi₂, whose bands overlap by over 1 eV, it had the right signs, and missed their small coefficients by up to 7 μV/K. Our only test on a doped crystal whose bands overlap by over 0.1 eV in r²SCAN was Cu₃SbSe₄, which is really a semiconductor, and there it missed measured coefficients by up to 340 μV/K."}, "notes": ["BoltzTraP2 interpolated the bands from 546 k-points that symmetry leaves distinct, and misses further points near the edges by about 3 meV.", "Each mass is that of one parabolic band with as many holes and the same conductivity or Seebeck coefficient. Those are of the holes alone, and count the undoped crystal's own among them.", "The values without an axis are for grains of all orientations side by side.", "While one sign of carrier conducts, the coefficient depends on how the relaxation time changes with energy, and not on its length. The second set of values has scattering in proportion to the density of states, which in doped crystals missed measurements by more, nearly always falling short, and sometimes had the wrong sign. Among undoped semimetals it had the measured sign in CoSi, NbP, NbAs, TaAs and ScAs, but on r²SCAN's bands not in Fe₂VAl.", "Doping only moves the Fermi level in the static crystal's bands, which is crude at 10²¹ per cm³. Phonon drag and polarons are left out, and whether the crystal can be so doped or so heated isn't calculated."], "caution": "Some of these results are doubtful; see the notes after them.", "values": {"net_doping_per_cm3": [1e+18, 1e+19, 1e+20, 1e+21], "seebeck_coefficient_microvolt_per_K": {"300 K": [14, 14, 16, 22], "600 K": [5, 5, 10, 33], "900 K": [-11, -11, -6, 27]}, "seebeck_coefficient_with_scattering_by_density_of_states_microvolt_per_K": {"300 K": [-32, -32, -31, 8], "600 K": [-45, -45, -42, -1], "900 K": [-47, -46, -45, -15]}, "seebeck_coefficient_by_axis_microvolt_per_K": {"a": {"300 K": [38, 38, 38, 23], "600 K": [37, 37, 39, 40], "900 K": [16, 16, 20, 41]}, "c": {"300 K": [-20, -19, -16, 21], "600 K": [-32, -32, -27, 21], "900 K": [-40, -40, -36, 8]}}, "conductivity_over_relaxation_time_1e18_per_ohm_m_s": {"300 K": [38, 38, 39, 48], "600 K": [42, 42, 43, 49], "900 K": [49, 49, 49, 53]}, "conductivity_over_relaxation_time_by_axis_1e18_per_ohm_m_s": {"a": {"300 K": [33, 33, 35, 48], "600 K": [34, 34, 35, 46], "900 K": [38, 38, 39, 46]}, "c": {"300 K": [48, 48, 47, 47], "600 K": [59, 58, 57, 56], "900 K": [71, 70, 69, 66]}}, "undoped_seebeck_coefficient_microvolt_per_K": {"300 K": 14, "600 K": 5, "900 K": -11}, "undoped_seebeck_coefficient_with_scattering_by_density_of_states_microvolt_per_K": {"300 K": -32, "600 K": -45, "900 K": -47}, "undoped_seebeck_coefficient_by_axis_microvolt_per_K": {"a": {"300 K": 38, "600 K": 37, "900 K": 16}, "c": {"300 K": -20, "600 K": -32, "900 K": -40}}, "undoped_conductivity_over_relaxation_time_1e18_per_ohm_m_s": {"300 K": 38, "600 K": 42, "900 K": 49}, "undoped_conductivity_over_relaxation_time_by_axis_1e18_per_ohm_m_s": {"a": {"300 K": 33, "600 K": 34, "900 K": 38}, "c": {"300 K": 48, "600 K": 59, "900 K": 71}}, "undoped_carriers_of_each_sign_per_cm3": {"300 K": 3.7e+20, "600 K": 4.8e+20, "900 K": 6.2e+20}, "fermi_level_below_the_valence_band_top_eV": {"300 K": [0.12, 0.12, 0.13, 0.2], "600 K": [0.11, 0.11, 0.12, 0.2], "900 K": [0.09, 0.1, 0.1, 0.19]}, "conductivity_mass_in_electron_masses": {"300 K": [0.6, 0.6, 0.63, 0.88], "600 K": [0.76, 0.76, 0.78, 0.94], "900 K": [0.9, 0.9, 0.91, 1.0]}, "seebeck_mass_in_electron_masses": {"300 K": [1.7, 1.7, 1.7, 1.9], "600 K": [1.7, 1.7, 1.7, 1.8], "900 K": [1.7, 1.7, 1.7, 1.7]}, "highest_power_factor_over_relaxation_time_1e10_W_per_m_K2_s": {"300 K": 2.4, "600 K": 5.3, "900 K": 3.9}, "doping_at_that_power_factor_per_cm3": {"300 K": 1e+21, "600 K": 1e+21, "900 K": 1e+21}, "seebeck_coefficient_at_that_power_factor_microvolt_per_K": {"300 K": 22, "600 K": 33, "900 K": 27}, "overlap_of_these_bands_eV": 0.32}, "structure": {"cell": {"a": 5.248, "c": 7.929}, "sites": [["Lu", "3c", 0.5, 0, 0], ["Pt", "6i", 0.1521, 0.3042, 0], ["B", "3d", 0.5, 0, 0.5]], "relaxed_in": "r²SCAN", "starting_structure": "a calculated one from the Materials Project"}, "ground_state": {"method": "r²SCAN", "program": "dft", "energy_above_hull_meV_per_atom": 0, "magnetic_order": "none"}, "notes_on_the_results": {"notes": ["The undoped crystal's own electrons and holes change the coefficient by 10 μV/K or more up to 10²¹ per cm³ at 300 K, up to 10²¹ at 600 K and up to 10²¹ at 900 K, and the second set's often at heavier doping and lower temperature too. Those values, of which some even have their sign reversed, hang on the overlap, and on giving electrons and holes the same relaxation time. r²SCAN can close a real gap. HSE06 gives these bands no gap.", "The bands have an overlap of 0.32 eV, against an overlap of 0.27 eV without spin–orbit coupling. A narrow gap or an overlap can change much with the method, and these results with it.", "Within 0.3 eV of their top, the valence bands have maxima at a point near k = (0.17, 0.17, 0.5) (6 valleys, in one spin–orbit branch), at Γ (one valley, 0.09 eV lower), at a point near k = (0.15, 0.15, 0.5) (6 valleys, in one spin–orbit branch, 0.10 eV lower) and at a point near k = (0, 0, 0.15) (2 valleys, in one spin–orbit branch, 0.17 eV lower). Here k is in the reciprocal axes of the conventional cell. Valleys with a barrier of under 15 meV between them count as one. Where the coupling parts the spins, a valley that is named for a point may lie beside it.", "If the real crystal has a gap, even HSE06 may leave it too narrow or closed, since the structure was relaxed without one, which can move the bonds that set it.", "The undoped values hang on the overlap, and the coefficient above all on the assumption that electrons and holes have the same relaxation time. At 300 and 600 K the two sets disagree even in its sign, so the bands alone don't settle it.", "The highest power factor is sought among the dopings of 10¹⁷ to 10²¹ per cm³ that give the coefficient the carriers' own sign, and leave the Fermi level within 0.5 eV of the overlap. At 300, 600 and 900 K it is still rising at one of those limits. At 300, 600 and 900 K its coefficient is under 100 μV/K in size, so the carriers' own conduction of heat would leave a poor thermoelectric."]}, "run_times": {"this_property": ["r²SCAN+SOC single point with band energies, 5 runs (12 atoms, 384 k-points): from 36 s (bands at 24 k-points) to 2.5 min (bands at 174 k-points) on 16 vCPUs, summing to 6.4 min.", "BoltzTraP2, band interpolation and Boltzmann transport (12 atoms, 20 bands, 546 irreducible k-points): 27 s on 4 vCPUs (Intel Xeon).", "BoltzTraP2, band interpolation and search for valleys (12 atoms, 20 bands, 546 irreducible k-points): 20 s on 4 vCPUs (AMD EPYC).", "Together these used 1.8 vCPU-hours."]}}